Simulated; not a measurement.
{"material": "amorphous Ge₂₇As₂₀Te₅₃", "nominal_atomic_percent": {"As": 20.0, "Ge": 27.0, "Te": 53.0}, "how_its_cells_were_made": "A learned potential (a NEP) cooled 6 melts of about 100 atoms (starting temperature 1200 K) at 0.7 K/ps, under 0.3 GPa, and another, PET-MAD, annealed them. VASP, in r²SCAN+rVV10 without spin, then relaxed each glass's atoms and volume at 0 K. The melts were cooled under a load, which was chosen to bring six trial glasses near their measured densities. So fast a quench leaves more disorder than a real glass has, and the composition may really crystallise or unmix.", "cell": "Number 3 of 6. One cell's values scatter about the glass's.", "atoms_in_the_cell": {"As": 20, "Ge": 27, "Te": 53}, "structure": {"method": "A learned potential's quench, last relaxed in r²SCAN+rVV10 by our DFT code.", "cubic_cell_side_angstrom": 14.787, "positions_angstrom": {"As": [[4.23, 7.63, 5.6], [2.85, 0.37, 0.09], [13.41, 8.19, 9.69], [11.9, 3.01, 14.03], [11.56, 8.63, 4.15], [12.05, 11.77, 5.87], [2.42, 13.15, 11.0], [2.44, 2.39, 4.98], [13.0, 13.76, 9.2], [3.05, 13.4, 6.0], [12.83, 10.52, 0.55], [11.28, 13.51, 7.45], [8.3, 14.36, 5.29], [14.58, 11.97, 8.8], [1.29, 2.29, 14.76], [12.59, 7.71, 11.98], [14.45, 11.36, 6.43], [3.55, 6.11, 3.76], [14.34, 11.0, 2.51], [9.58, 2.09, 14.08]], "Ge": [[11.82, 3.55, 7.33], [8.37, 3.59, 12.49], [3.28, 9.33, 1.8], [4.31, 4.07, 4.92], [3.35, 10.8, 11.06], [1.98, 6.76, 12.89], [6.57, 8.09, 4.79], [14.0, 0.96, 8.2], [12.76, 10.55, 9.69], [6.73, 5.95, 8.06], [1.63, 13.78, 13.25], [4.57, 3.7, 13.45], [6.16, 0.8, 5.08], [6.28, 10.56, 4.39], [1.08, 5.75, 4.39], [6.51, 12.96, 12.88], [13.23, 5.74, 6.97], [3.09, 0.9, 6.85], [4.62, 1.17, 13.41], [13.98, 8.85, 3.74], [9.48, 11.44, 11.69], [8.25, 4.28, 9.1], [8.24, 9.61, 0.79], [6.61, 9.99, 9.87], [12.98, 5.46, 2.26], [3.42, 8.01, 8.57], [12.35, 1.87, 1.42]], "Te": [[7.14, 6.73, 2.64], [9.01, 8.93, 10.98], [10.42, 1.89, 3.19], [9.88, 5.14, 10.97], [11.08, 8.77, 1.53], [11.32, 5.35, 0.25], [4.38, 4.87, 7.47], [9.27, 2.93, 7.1], [4.15, 14.41, 3.82], [3.16, 4.67, 11.43], [6.75, 5.06, 13.93], [3.61, 10.02, 4.44], [4.6, 14.56, 11.05], [5.67, 7.29, 10.08], [14.27, 5.66, 12.18], [8.89, 11.91, 14.19], [0.09, 5.05, 9.46], [11.53, 6.03, 4.42], [1.69, 1.19, 9.01], [4.0, 10.75, 8.5], [7.79, 12.92, 10.36], [0.52, 13.57, 5.27], [5.58, 8.2, 0.86], [12.6, 2.66, 9.81], [1.35, 11.6, 14.57], [11.41, 7.23, 8.27], [10.49, 0.16, 12.55], [13.32, 14.29, 0.82], [12.06, 11.56, 12.01], [10.64, 10.99, 8.21], [6.79, 11.85, 2.24], [8.3, 7.53, 6.64], [2.97, 4.16, 0.7], [8.91, 14.26, 2.74], [6.79, 2.69, 10.61], [14.13, 0.13, 12.73], [1.13, 2.52, 12.13], [9.21, 7.92, 13.54], [1.32, 4.14, 6.62], [0.52, 7.99, 5.84], [6.75, 0.44, 14.59], [12.83, 1.48, 5.94], [5.58, 1.01, 7.6], [6.49, 3.11, 3.87], [7.44, 12.06, 6.23], [10.22, 1.06, 9.98], [12.26, 12.54, 3.12], [1.77, 8.64, 10.8], [14.17, 3.25, 2.77], [0.04, 7.26, 1.85], [14.3, 9.3, 13.33], [3.99, 11.8, 0.97], [5.49, 10.11, 12.35]]}}, "density": {"method": "The volume that VASP's r²SCAN+rVV10 gave after the learned potential's quench.", "known_error": "It was about 4% under the measured density in 32 chalcogenide glasses and films.", "g_per_cm3": 5.25}, "thermal_conductivity": {"method": "Calculated by the harmonic theory of Allen and Feldman, in r²SCAN+rVV10 without spin, by our plane-wave PAW DFT code. That relaxed the cell's atoms again at its volume, to 0.003 eV/Å, and found its force constants by perturbation theory, at 300 eV and Γ. They were interpolated to 4×4×4 wavevectors, with the long-ranged forces of the Born charges. A mode's diffusivity sums its couplings to the others by the heat flux, and we gave that sum's delta function a Gaussian's standard deviation of 0.32 meV, which is four spacings of the lower half of the modes. The modes have Bose–Einstein statistics, and the structure is frozen at every temperature. Anharmonicity, the long free paths of sound waves, any electrons' heat and a film's interfaces are left out.", "known_error": "It usually reads low, and it failed its check on changes. For about 35 chalcogenide glasses and films at room temperature, it gave a median of about 0.75 of the measured value, and 0.6 to 1.15 for eight in ten. Most bulk selenides read about 0.7, as did Ge₂Sb₂Te₅, the best-measured film, while one laboratory's films and two Te-rich glasses mostly read high. It followed the changes among bulk Ge–Ga–Se glasses, but among like tellurides it did worse than assuming none. Other temperatures are unchecked, and many such glasses soften or crystallise below 600 K.", "cautions": ["Some of these results are doubtful; see the notes after them."], "at_300_k_w_per_m_k": 0.138, "along_x_y_and_z_at_300_k_w_per_m_k": [0.134, 0.16, 0.121], "by_temperature_w_per_m_k": {"100 K": 0.13, "150 K": 0.135, "200 K": 0.137, "250 K": 0.138, "300 K": 0.138, "400 K": 0.139, "500 K": 0.139, "600 K": 0.139}, "notes_on_the_results": {"cautions": ["In this cell, some interpolated modes away from Γ are imaginary, and are left out."]}}, "dielectric_response": {"method": "Perturbation theory in r²SCAN+rVV10 by our DFT code, on one shifted k-point, with the ions' part from the harmonic modes at Γ. One soft mode can dominate that part in a cell.", "known_error": "These weren't checked against measurements, and defect levels in a quenched cell's gap can inflate them. In 99 chalcogenide cells the electronic constant was a median 6% above that of a method in VASP, and the static one 9%. In this cell, the program warned that the k-points may be too few for this response.", "electronic_dielectric_constant": 16.2, "static_dielectric_constant": 34.8, "mean_born_charges_e": {"As": 0.32, "Ge": 1.99, "Te": -1.13}}, "run_times": ["r²SCAN+rVV10 relaxation, perturbation theory with a field and Allen–Feldman sums in our DFT code (100 atoms): 3,053 s on 16 vCPUs (AMD EPYC)."]}